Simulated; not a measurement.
{"formula": "SrMnPtO6", "space_group": "P312", "property": "band gap and magnetic moments under pressure", "method": {"name": "r²SCAN, from cells of slightly less and more volume with the shape and atoms relaxed, at 0 K", "program": "dft", "known_error": "In our tests of r²SCAN on nine mostly stiff crystals without moments, the gap's dE/d ln V was on average 1.0 eV from the measured one and its dE/dP 7 meV per GPa, though a soft crystal's error per GPa can be many times that, and those tests say nothing of a magnet's slopes."}, "notes": ["The remaining notes are on the crystal's structure and ground state.", "With spin–orbit coupling a gap in r²SCAN is usually too narrow, so it needn't be nearer the real one than the gap without.", "The magnetic orders were compared without spin–orbit coupling, which is strong on Pt, and can change which is lowest.", "r²SCAN can choose the wrong magnetic order, or give one to a crystal that really has none."], "caution": "Some of these results are doubtful; see the notes after them.", "values": {"gap_slope_with_pressure_meV_per_GPa": -4.3, "gap_slope_with_log_volume_eV": 0.41, "least_direct_gap_slope_with_log_volume_eV": -0.67, "log_moment_slope_with_log_volume": 0.46, "hydrostatic_bulk_modulus_GPa": 96.6}, "structure": {"cell": {"a": 5.086, "c": 5.348}, "sites": [["Sr", "1a", 0, 0, 0], ["Mn", "1d", "1/3", "2/3", 0.5], ["Pt", "1f", "2/3", "1/3", 0.5], ["O", "6l", 0.0113, 0.3863, 0.6979]], "relaxed_in": "r²SCAN", "starting_structure": "a calculated one from the Alexandria database"}, "ground_state": {"method": "r²SCAN", "program": "dft", "energy_above_hull_meV_per_atom": 73, "band_gap_eV": 0.25, "band_gap_with_spin_orbit_eV": 0.0, "magnetic_order": "antiferromagnetic"}, "notes_on_the_results": {"notes": ["With 1% less and more volume (steps of 0.01 in ln V), and the shape and atoms relaxed, in the same magnetic order, the pressure changes by +0.99 and −0.95 GPa, which is a bulk modulus of 96.6 GPa. Each 1% of volume changes a by 0.16% and c by 0.68%.", "The r²SCAN gap changes by −4 meV when squeezed and by +4 meV when stretched, so dE/d ln V is 0.41 eV and dE/dP is −4.3 meV per GPa.", "The least direct gap changes by +7 meV when squeezed and by −7 meV when stretched, so its dE/d ln V is −0.67 eV and its dE/dP is 6.9 meV per GPa.", "The integral of the spin density's size, which is 0.48 μB per atom, changes by −0.47% when squeezed and by +0.46% when stretched, so d ln m/d ln V is 0.46.", "A slope of under 1 eV in the volume is within the method's error, so even its sign is unsure.", "Spin–orbit coupling closes the gap in r²SCAN, so these values, which leave it out, may be far off.", "The remaining notes are on the crystal's structure and ground state.", "Against the structure on which the magnetic orders were first compared, the lowest one's relaxation strains the crystal by up to 1.9% and shifts atoms by up to 0.08 Å.", "Without a U, the gap in r²SCAN of a compound with moments on an open d shell can be several times too narrow."]}, "run_times": {"this_property": ["r²SCAN relaxation in a fixed cell, 5 runs (18 atoms, 256 k-points, spin-polarised): from 17 s (1 step) to 38 s (4 steps) on 16 vCPUs (AMD EPYC), summing to 2.0 min.", "r²SCAN single point with band energies, 3 runs (18 atoms, 256 k-points, bands at 88 k-points, spin-polarised): 28 to 41 s each on 16 vCPUs (AMD EPYC), summing to 1.7 min.", "Together these used 59 vCPU-minutes."]}}